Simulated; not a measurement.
{"material": "β-Al₀.₂₅Ga₁.₇₅O₃/β-Al₁.₂₅Ga₀.₇₅O₃ on β-Al₁.₂₅Ga₀.₇₅O₃(010)", "family": "junctions of β-Ga₂O₃'s alloys", "design": {"substrate": "beta-Al1.25Ga0.75O3", "face": "010", "first": "beta-Al0.25Ga1.75O3", "second": "beta-Al1.25Ga0.75O3"}, "junction": "β-Al₀.₂₅Ga₁.₇₅O₃/β-Al₁.₂₅Ga₀.₇₅O₃ on β-Al₁.₂₅Ga₀.₇₅O₃(010)", "structure": "β-gallia", "substrate": "β-Al₁.₂₅Ga₀.₇₅O₃", "face": "(010)", "method": {"program": "dft", "version": "0.2.0 for most permittivities and relaxations of superlattices", "settings": "PAW at 520 eV. Each layer is relaxed in r²SCAN as a strained bulk crystal. Its band edges are those of a dielectric-dependent hybrid, which is PBE0 with its share of exact exchange set once to the inverse of the layer's electronic permittivity in r²SCAN. r²SCAN adds the shifts from a finer k-mesh and from spin–orbit coupling. The potentials at the atoms of an r²SCAN superlattice line up the two layers, whose middles are held while the interfaces relax, and the barriers are the mean of its two interfaces'."}, "check_against_measurements": {"summary": "The barrier for electrons was compared with 10 measured junctions of β-(Al,Ga)₂O₃ on β-Ga₂O₃ (Bhuiyan et al., 2020, 2021 and 2023; Wakabayashi et al., 2018), each a valence offset from photoemission plus measured gaps, with up to 52% Al, which was rounded to eighths. Its mean error was 0.07 eV in a value and 0.12 eV in a change between two junctions, but nine of the ten come from one laboratory and are uncertain by 0.15 to 0.2 eV, and four are on (100), which isn't offered here since its calculated value depends by up to 0.2 eV on where the alloy's cell is cut. The barrier for holes, on which the type of alignment rests, failed its check, and the face's effect, alloys with In or more Al, other substrates and the gaps are unchecked.", "properties": {"barrier for electrons": {"bar": "met", "least_change_taken_as_resolved": "0.2 eV"}}, "failed": {"barrier for holes": "an error in a change of 0.133 eV, against a bar of 0.06 and 0.125 for predicting no change"}}, "warnings": "An alloy is one small ordered cell, the interfaces are undoped, and the atoms don't vibrate. Whether a layer could be grown, or would relax its strain, separate or take another structure, is untested.", "definitions": "The barrier for electrons is the second layer's conduction edge less the first's, and that for holes is the first's valence edge less the second's. Of the four methods, the last is the result, and the only one that the check against measurements speaks of. The substrate only sets the lattice in the plane. Strain is positive under tension, against a lattice that in an alloy is interpolated linearly between calculated ones.", "barriers_from_the_first_layer_into_the_second_eV": {"r²SCAN": {"electrons": 1.03, "holes": -0.169}, "HSE06": {"electrons": 0.985, "holes": -0.125}, "dielectric-dependent hybrid": {"electrons": 1.119, "holes": 0.116}, "that hybrid with spin–orbit coupling": {"electrons": 1.119, "holes": 0.116}}, "calculated_alignment": "straddling (type I)", "layers": [{"material": "β-Al₀.₂₅Ga₁.₇₅O₃", "is_an_ordered_model_of_an_alloy": true, "strains_along_the_cell_vectors_in_the_plane_percent": [-1.64, -1.83], "principal_strains_in_the_plane_percent": [-1.9, -1.62], "strain_along_the_growth_percent": 0.91, "mean_bonds_A": {"Al–O": 1.931, "Ga–O": 1.98, "Ga–O in tetrahedra": 1.832}, "electronic_permittivity_r2scan": 3.64, "share_of_exact_exchange": 0.275, "orbitals_of_the_edges_r2scan": {"valence": {"O 2p": 0.984, "Ga 3d": 0.013}, "conduction": {"O 2s": 0.322, "O 2p": 0.028, "Al 3s": 0.039, "Ga 4s": 0.605, "Ga 4p": 0.006}}, "gap_eV": {"r²SCAN": 3.374, "HSE06": 4.518, "dielectric-dependent hybrid": 5.501, "that hybrid with spin–orbit coupling": 5.501}, "structure_before_relaxing_A": {"symbols": ["O", "O", "O", "O", "O", "O", "O", "O", "O", "O", "O", "O", "Al", "Ga", "Ga", "Ga", "Ga", "Ga", "Ga", "Ga"], "cell": [[5.69, 0.0, 0.0], [-2.888699, 11.621361, 0.0], [0.0, 0.0, 3.055388]], "positions": [[0.149265, 1.917525, 0.0], [2.703725, 2.010496, 0.0], [0.029535, 5.764195, 0.0], [2.771766, 5.857166, 0.0], [0.097576, 9.610866, 0.0], [2.652036, 9.703837, 0.0], [4.216115, 0.046485, 1.527694], [1.541925, 3.800185, 1.527694], [4.096386, 3.893156, 1.527694], [-1.295085, 7.728205, 1.527694], [1.259375, 7.821176, 1.527694], [-1.414815, 11.574876, 1.527694], [2.921182, 3.951263, 0.0], [-0.119882, 7.670099, 0.0], [1.324468, 1.859418, 1.527694], [1.476833, 9.761944, 1.527694], [4.263567, 1.045923, 0.0], [-1.462266, 10.575439, 0.0], [-0.017917, 4.764758, 1.527694], [2.819217, 6.856603, 1.527694]]}, "structure_after_relaxing_A": {"symbols": ["O", "O", "O", "O", "O", "O", "O", "O", "O", "O", "O", "O", "Al", "Ga", "Ga", "Ga", "Ga", "Ga", "Ga", "Ga"], "cell": [[5.69, 0.0, 0.0], [-2.888699, 11.621361, 0.0], [0.0, 0.0, 3.050652]], "positions": [[0.144264, 1.98163, 0.0], [2.713011, 2.065676, 0.0], [0.008918, 5.744897, 0.0], [2.789243, 5.785127, 0.0], [0.111511, 9.613214, 0.0], [2.669463, 9.686299, 0.0], [4.236304, 0.054725, 1.525326], [1.586739, 3.833431, 1.525326], [4.045525, 3.890978, 1.525326], [-1.320959, 7.732261, 1.525326], [1.251283, 7.793429, 1.525326], [-1.418413, 11.603882, 1.525326], [2.918077, 3.95391, 0.0], [-0.134275, 7.645613, 0.0], [1.334452, 1.884259, 1.525326], [1.489126, 9.758345, 1.525326], [4.263861, 1.067756, 0.0], [-1.449525, 10.587754, 0.0], [-0.033088, 4.729988, 1.525326], [2.807488, 6.800439, 1.525326]]}}, {"material": "β-Al₁.₂₅Ga₀.₇₅O₃", "is_an_ordered_model_of_an_alloy": true, "strains_along_the_cell_vectors_in_the_plane_percent": [0.0, 0.0], "principal_strains_in_the_plane_percent": [0.0, 0.0], "strain_along_the_growth_percent": -0.57, "mean_bonds_A": {"Al–O": 1.927, "Al–O in tetrahedra": 1.781, "Ga–O in tetrahedra": 1.835}, "electronic_permittivity_r2scan": 3.24, "share_of_exact_exchange": 0.308, "orbitals_of_the_edges_r2scan": {"valence": {"O 2p": 0.981, "Al 3p": 0.006, "Ga 4p": 0.006}, "conduction": {"O 2s": 0.307, "O 2p": 0.067, "Al 3s": 0.23, "Al 3p": 0.005, "Ga 4s": 0.38, "Ga 4p": 0.01}}, "gap_eV": {"r²SCAN": 4.235, "HSE06": 5.377, "dielectric-dependent hybrid": 6.737, "that hybrid with spin–orbit coupling": 6.737}, "structure_before_relaxing_A": {"symbols": ["O", "O", "O", "O", "O", "O", "O", "O", "O", "O", "O", "O", "Al", "Al", "Al", "Al", "Al", "Ga", "Ga", "Ga"], "cell": [[5.69, 0.0, 0.0], [-2.888699, 11.621361, 0.0], [0.0, 0.0, 2.958]], "positions": [[0.149265, 1.917525, 0.0], [2.703725, 2.010496, 0.0], [0.029535, 5.764195, 0.0], [2.771766, 5.857166, 0.0], [0.097576, 9.610866, 0.0], [2.652036, 9.703837, 0.0], [4.216115, 0.046485, 1.479], [1.541925, 3.800185, 1.479], [4.096386, 3.893156, 1.479], [-1.295085, 7.728205, 1.479], [1.259375, 7.821176, 1.479], [-1.414815, 11.574876, 1.479], [2.921182, 3.951263, 0.0], [-0.119882, 7.670099, 0.0], [1.324468, 1.859418, 1.479], [1.476833, 9.761944, 1.479], [4.263567, 1.045923, 0.0], [-1.462266, 10.575439, 0.0], [-0.017917, 4.764758, 1.479], [2.819217, 6.856603, 1.479]]}, "structure_after_relaxing_A": {"symbols": ["O", "O", "O", "O", "O", "O", "O", "O", "O", "O", "O", "O", "Al", "Al", "Al", "Al", "Al", "Ga", "Ga", "Ga"], "cell": [[5.69, 0.0, 0.0], [-2.888699, 11.621361, 0.0], [0.0, 0.0, 2.941221]], "positions": [[0.150549, 1.861105, 0.0], [2.727478, 1.99908, 0.0], [0.030215, 5.834666, 0.0], [2.775337, 5.778003, 0.0], [0.118045, 9.607314, 0.0], [2.59778, 9.730571, 0.0], [4.224219, 0.06163, 1.47061], [1.553228, 3.747979, 1.47061], [4.06484, 3.881593, 1.47061], [-1.25871, 7.746146, 1.47061], [1.246968, 7.859788, 1.47061], [-1.407403, 11.629872, 1.47061], [2.903118, 3.918399, 0.0], [-0.085425, 7.684966, 0.0], [1.33373, 1.841917, 1.47061], [1.442617, 9.802208, 1.47061], [4.267083, 1.048556, 0.0], [-1.47638, 10.563052, 0.0], [-0.021766, 4.75101, 1.47061], [2.827485, 6.865759, 1.47061]]}}], "superlattice": {"thicknesses_A": {"β-Al₀.₂₅Ga₁.₇₅O₃": 10.7, "β-Al₁.₂₅Ga₀.₇₅O₃": 10.3}, "atoms_held": [2, 5, 9, 12, 16, 19, 22, 25, 29, 32, 36, 39, 44, 47, 50, 53, 58, 61, 64, 67, 71, 74, 78, 81, 85, 88, 93, 96, 100, 103, 107, 110, 113, 116, 121, 124, 127, 130, 135, 138], "structure_before_relaxing_A": {"symbols": ["O", "O", "O", "O", "O", "O", "O", "O", "O", "O", "O", "O", "O", "O", "O", "O", "O", "O", "O", "O", "O", "O", "O", "O", "O", "O", "O", "O", "O", "O", "O", "O", "O", "O", "O", "O", "O", "O", "O", "O", "O", "O", "Al", "Al", "Al", "Al", "Ga", "Ga", "Ga", "Ga", "Ga", "Ga", "Ga", "Ga", "Ga", "Ga", "Ga", "Ga", "Ga", "Ga", "Ga", "Ga", "Ga", "Ga", "Ga", "Ga", "Ga", "Ga", "Ga", "Ga", "O", "O", "O", "O", "O", "O", "O", "O", "O", "O", "O", "O", "O", "O", "O", "O", "O", "O", "O", "O", "O", "O", "O", "O", "O", "O", "O", "O", "O", "O", "O", "O", "O", "O", "O", "O", "O", "O", "O", "O", "O", "O", "Al", "Al", "Al", "Al", "Al", "Al", "Al", "Al", "Al", "Al", "Al", "Al", "Al", "Al", "Al", "Al", "Al", "Ga", "Ga", "Ga", "Ga", "Ga", "Ga", "Ga", "Ga", "Ga", "Ga", "Ga"], "cell": [[5.69, 0.0, 0.0], [-2.888699, 11.621361, 0.0], [0.0, 0.0, 20.971556]], "positions": [[0.144264, 1.98163, 0.0], [0.144264, 1.98163, 3.050652], [0.144264, 1.98163, 6.101304], [0.144264, 1.98163, 9.151956], [2.713011, 2.065676, 3.050652], [2.713011, 2.065676, 6.101304], [2.713011, 2.065676, 9.151956], [0.008918, 5.744897, 0.0], [0.008918, 5.744897, 3.050652], [0.008918, 5.744897, 6.101304], [0.008918, 5.744897, 9.151956], [2.789243, 5.785127, 3.050652], [2.789243, 5.785127, 6.101304], [2.789243, 5.785127, 9.151956], [0.111511, 9.613214, 0.0], [0.111511, 9.613214, 3.050652], [0.111511, 9.613214, 6.101304], [0.111511, 9.613214, 9.151956], [2.669463, 9.686299, 3.050652], [2.669463, 9.686299, 6.101304], [2.669463, 9.686299, 9.151956], [4.236304, 0.054725, 1.525326], [4.236304, 0.054725, 4.575978], [4.236304, 0.054725, 7.62663], [1.586739, 3.833431, 1.525326], [1.586739, 3.833431, 4.575978], [1.586739, 3.833431, 7.62663], [1.586739, 3.833431, 10.677282], [4.045525, 3.890978, 1.525326], [4.045525, 3.890978, 4.575978], [4.045525, 3.890978, 7.62663], [-1.320959, 7.732261, 1.525326], [-1.320959, 7.732261, 4.575978], [-1.320959, 7.732261, 7.62663], [-1.320959, 7.732261, 10.677282], [1.251283, 7.793429, 1.525326], [1.251283, 7.793429, 4.575978], [1.251283, 7.793429, 7.62663], [-1.418413, 11.603882, 1.525326], [-1.418413, 11.603882, 4.575978], [-1.418413, 11.603882, 7.62663], [-1.418413, 11.603882, 10.677282], [2.918077, 3.95391, 0.0], [2.918077, 3.95391, 3.050652], [2.918077, 3.95391, 6.101304], [2.918077, 3.95391, 9.151956], [-0.134275, 7.645613, 3.050652], [-0.134275, 7.645613, 6.101304], [-0.134275, 7.645613, 9.151956], [1.334452, 1.884259, 1.525326], [1.334452, 1.884259, 4.575978], [1.334452, 1.884259, 7.62663], [1.489126, 9.758345, 1.525326], [1.489126, 9.758345, 4.575978], [1.489126, 9.758345, 7.62663], [1.489126, 9.758345, 10.677282], [4.263861, 1.067756, 0.0], [4.263861, 1.067756, 3.050652], [4.263861, 1.067756, 6.101304], [4.263861, 1.067756, 9.151956], [-1.449525, 10.587754, 3.050652], [-1.449525, 10.587754, 6.101304], [-1.449525, 10.587754, 9.151956], [-0.033088, 4.729988, 1.525326], [-0.033088, 4.729988, 4.575978], [-0.033088, 4.729988, 7.62663], [2.807488, 6.800439, 1.525326], [2.807488, 6.800439, 4.575978], [2.807488, 6.800439, 7.62663], [2.807488, 6.800439, 10.677282], [0.150549, 1.861105, 12.147893], [0.150549, 1.861105, 15.089114], [0.150549, 1.861105, 18.030335], [2.727478, 1.99908, 12.147893], [2.727478, 1.99908, 15.089114], [2.727478, 1.99908, 18.030335], [2.727478, 1.99908, 0.0], [0.030215, 5.834666, 12.147893], [0.030215, 5.834666, 15.089114], [0.030215, 5.834666, 18.030335], [2.775337, 5.778003, 12.147893], [2.775337, 5.778003, 15.089114], [2.775337, 5.778003, 18.030335], [2.775337, 5.778003, 0.0], [0.118045, 9.607314, 12.147893], [0.118045, 9.607314, 15.089114], [0.118045, 9.607314, 18.030335], [2.59778, 9.730571, 12.147893], [2.59778, 9.730571, 15.089114], [2.59778, 9.730571, 18.030335], [2.59778, 9.730571, 0.0], [4.224219, 0.06163, 10.677282], [4.224219, 0.06163, 13.618503], [4.224219, 0.06163, 16.559724], [4.224219, 0.06163, 19.500945], [1.553228, 3.747979, 13.618503], [1.553228, 3.747979, 16.559724], [1.553228, 3.747979, 19.500945], [4.06484, 3.881593, 10.677282], [4.06484, 3.881593, 13.618503], [4.06484, 3.881593, 16.559724], [4.06484, 3.881593, 19.500945], [-1.25871, 7.746146, 13.618503], [-1.25871, 7.746146, 16.559724], [-1.25871, 7.746146, 19.500945], [1.246968, 7.859788, 10.677282], [1.246968, 7.859788, 13.618503], [1.246968, 7.859788, 16.559724], [1.246968, 7.859788, 19.500945], [1.481296, 0.008511, 13.618503], [1.481296, 0.008511, 16.559724], [1.481296, 0.008511, 19.500945], [2.903118, 3.918399, 12.147893], [2.903118, 3.918399, 15.089114], [2.903118, 3.918399, 18.030335], [-0.085425, 7.684966, 12.147893], [-0.085425, 7.684966, 15.089114], [-0.085425, 7.684966, 18.030335], [-0.085425, 7.684966, 0.0], [1.33373, 1.841917, 10.677282], [1.33373, 1.841917, 13.618503], [1.33373, 1.841917, 16.559724], [1.33373, 1.841917, 19.500945], [1.442617, 9.802208, 13.618503], [1.442617, 9.802208, 16.559724], [1.442617, 9.802208, 19.500945], [4.267083, 1.048556, 12.147893], [4.267083, 1.048556, 15.089114], [4.267083, 1.048556, 18.030335], [-1.47638, 10.563052, 12.147893], [-1.47638, 10.563052, 15.089114], [-1.47638, 10.563052, 18.030335], [-1.47638, 10.563052, 0.0], [-0.021766, 4.75101, 10.677282], [-0.021766, 4.75101, 13.618503], [-0.021766, 4.75101, 16.559724], [-0.021766, 4.75101, 19.500945], [2.827485, 6.865759, 13.618503], [2.827485, 6.865759, 16.559724], [2.827485, 6.865759, 19.500945]]}, "structure_after_relaxing_A": {"symbols": ["O", "O", "O", "O", "O", "O", "O", "O", "O", "O", "O", "O", "O", "O", "O", "O", "O", "O", "O", "O", "O", "O", "O", "O", "O", "O", "O", "O", "O", "O", "O", "O", "O", "O", "O", "O", "O", "O", "O", "O", "O", "O", "Al", "Al", "Al", "Al", "Ga", "Ga", "Ga", "Ga", "Ga", "Ga", "Ga", "Ga", "Ga", "Ga", "Ga", "Ga", "Ga", "Ga", "Ga", "Ga", "Ga", "Ga", "Ga", "Ga", "Ga", "Ga", "Ga", "Ga", "O", "O", "O", "O", "O", "O", "O", "O", "O", "O", "O", "O", "O", "O", "O", "O", "O", "O", "O", "O", "O", "O", "O", "O", "O", "O", "O", "O", "O", "O", "O", "O", "O", "O", "O", "O", "O", "O", "O", "O", "O", "O", "Al", "Al", "Al", "Al", "Al", "Al", "Al", "Al", "Al", "Al", "Al", "Al", "Al", "Al", "Al", "Al", "Al", "Ga", "Ga", "Ga", "Ga", "Ga", "Ga", "Ga", "Ga", "Ga", "Ga", "Ga"], "cell": [[5.69, 0.0, 0.0], [-2.888699, 11.621361, 0.0], [0.0, 0.0, 20.971556]], "positions": [[0.164335, 1.94515, -0.030446], [0.14202, 1.977583, 3.050642], [0.144264, 1.98163, 6.101304], [0.177649, 1.95435, 9.202493], [2.708749, 2.066745, 3.050306], [2.713011, 2.065676, 6.101304], [2.69705, 2.054587, 9.185875], [0.019723, 5.819777, 0.041393], [0.014101, 5.75854, 3.06008], [0.008918, 5.744897, 6.101304], [0.01545, 5.755827, 9.132653], [2.794779, 5.796205, 3.045429], [2.789243, 5.785127, 6.101304], [2.785329, 5.78639, 9.142975], [0.106623, 9.585888, -0.025902], [0.112163, 9.609082, 3.047808], [0.111511, 9.613214, 6.101304], [0.111441, 9.624716, 9.148906], [2.668461, 9.668093, 3.043666], [2.669463, 9.686299, 6.101304], [2.673092, 9.693301, 9.153108], [4.231028, 0.054658, 1.524921], [4.236304, 0.054725, 4.575978], [4.243515, 0.068161, 7.639184], [1.579807, 3.829891, 1.531003], [1.586739, 3.833431, 4.575978], [1.583953, 3.828981, 7.630038], [1.562539, 3.768826, 10.664875], [4.055447, 3.889902, 1.54006], [4.045525, 3.890978, 4.575978], [4.046246, 3.879343, 7.624256], [-1.28774, 7.73936, 1.470038], [-1.320959, 7.732261, 4.575978], [-1.322508, 7.737484, 7.628772], [-1.291713, 7.740631, 10.709231], [1.243298, 7.801425, 1.4772], [1.251283, 7.793429, 4.575978], [1.250914, 7.801991, 7.628398], [-1.4242, 11.590185, 1.544645], [-1.418413, 11.603882, 4.575978], [-1.412574, 11.610312, 7.611872], [-1.412144, 11.646751, 10.633544], [2.910399, 3.946034, 0.035338], [2.916893, 3.955136, 3.052683], [2.918077, 3.95391, 6.101304], [2.910383, 3.944173, 9.1405], [-0.139537, 7.653717, 3.03757], [-0.134275, 7.645613, 6.101304], [-0.134726, 7.657094, 9.157412], [1.321695, 1.873212, 1.516982], [1.334452, 1.884259, 4.575978], [1.325213, 1.883211, 7.641653], [1.488451, 9.763821, 1.512842], [1.489126, 9.758345, 4.575978], [1.488819, 9.768391, 7.62731], [1.484196, 9.787195, 10.66964], [4.264419, 1.057432, -0.011942], [4.258076, 1.070162, 3.048727], [4.263861, 1.067756, 6.101304], [4.270875, 1.082325, 9.172483], [-1.453633, 10.579145, 3.062687], [-1.449525, 10.587754, 6.101304], [-1.449079, 10.605719, 9.137001], [-0.031157, 4.753947, 1.531663], [-0.033088, 4.729988, 4.575978], [-0.036811, 4.728707, 7.620711], [2.822219, 6.828239, 1.529156], [2.807488, 6.800439, 4.575978], [2.804387, 6.806527, 7.621553], [2.819809, 6.828639, 10.650919], [0.16395, 1.87859, 12.141733], [0.150549, 1.861105, 15.089114], [0.152986, 1.866326, 18.028681], [2.731696, 2.010687, 12.133199], [2.727478, 1.99908, 15.089114], [2.731083, 2.006138, 18.037417], [2.698446, 2.050196, -0.011364], [0.020645, 5.817208, 12.126547], [0.030215, 5.834666, 15.089114], [0.029223, 5.828055, 18.036208], [2.773108, 5.769916, 12.140625], [2.775337, 5.778003, 15.089114], [2.778877, 5.784818, 18.035566], [2.780397, 5.783477, 0.028982], [0.103716, 9.594376, 12.190242], [0.118045, 9.607314, 15.089114], [0.113365, 9.599714, 18.029207], [2.642633, 9.719366, 12.205875], [2.59778, 9.730571, 15.089114], [2.60715, 9.720334, 18.02215], [2.630709, 9.716522, -0.043053], [4.230752, 0.083965, 10.710921], [4.22839, 0.070604, 13.617254], [4.224219, 0.06163, 16.559724], [4.220098, 0.020236, 19.44491], [1.554478, 3.749742, 13.618265], [1.553228, 3.747979, 16.559724], [1.558809, 3.772726, 19.495561], [4.052209, 3.890478, 10.637085], [4.065308, 3.87634, 13.609157], [4.06484, 3.881593, 16.559724], [4.061638, 3.896075, 19.521352], [-1.256629, 7.723812, 13.626553], [-1.25871, 7.746146, 16.559724], [-1.25262, 7.721528, 19.505831], [1.244334, 7.807536, 10.698664], [1.245308, 7.849967, 13.622647], [1.246968, 7.859788, 16.559724], [1.246386, 7.843551, 19.504041], [1.489463, 0.021822, 13.61708], [1.481296, 0.008511, 16.559724], [1.479822, 0.026873, 19.526327], [2.904259, 3.926137, 12.13088], [2.903118, 3.918399, 15.089114], [2.904515, 3.933445, 18.039302], [-0.093176, 7.670377, 12.158732], [-0.085425, 7.684966, 15.089114], [-0.090145, 7.676244, 18.029004], [-0.094443, 7.667899, 0.009395], [1.353207, 1.871711, 10.67605], [1.33639, 1.851437, 13.623691], [1.33373, 1.841917, 16.559724], [1.349535, 1.868104, 19.484002], [1.441223, 9.800952, 13.628983], [1.442617, 9.802208, 16.559724], [1.44288, 9.775073, 19.486591], [4.278082, 1.077893, 12.164215], [4.267083, 1.048556, 15.089114], [4.270067, 1.055673, 18.017127], [-1.455592, 10.592511, 12.131315], [-1.47638, 10.563052, 15.089114], [-1.47484, 10.574041, 18.047364], [-1.457625, 10.569467, 0.026154], [-0.024742, 4.734504, 10.6485], [-0.022464, 4.753446, 13.613111], [-0.021766, 4.75101, 16.559724], [-0.021634, 4.758016, 19.520759], [2.824979, 6.861027, 13.612721], [2.827485, 6.865759, 16.559724], [2.828984, 6.860007, 19.51741]]}}, "run_times": ["r²SCAN relaxation of a strained layer in the DFT code, 2 runs (20 atoms): 28 to 62 s each on 16 vCPUs (AMD EPYC, Intel Xeon).", "r²SCAN bands and permittivity of a strained layer in the DFT code, 2 runs (20 atoms): 115 to 201 s each on 16 vCPUs (Intel Xeon).", "r²SCAN, HSE06, dielectric-dependent hybrid and spin–orbit levels of a strained layer in the DFT code, 2 runs (20 atoms): 102 to 143 s each on 16 vCPUs (AMD EPYC, Intel Xeon).", "r²SCAN relaxation of the superlattice (140 atoms): 139 s on 16 vCPUs (Intel Xeon)."]}